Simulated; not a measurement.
{"formula": "RbAuH3", "space_group": "I4/mmm", "property": "effective masses", "method": {"name": "r²SCAN without spin–orbit coupling or phonons, as the bare bands' conductivity masses, averaged over each edge's carriers at 300 K", "program": "The DFT code and BoltzTraP2 26.3.1", "known_error": "In our tests against HSE06 with spin–orbit coupling, r²SCAN's mean masses were 8% off for the electrons of 12 semiconductors and 13% off for the holes of nine, which were mostly too light."}, "notes": ["A carrier's mass is the harmonic mean over directions.", "The distance to the next band is the least at one k-point, among the states within 0.1 eV of the edge.", "Spin–orbit coupling on its heavy atoms can change the masses markedly.", "Coordinates of k are in the reciprocal axes of the conventional cell.", "The remaining notes are on the crystal's structure and ground state.", "The gap in r²SCAN is typically 20 to 30% too narrow, by our tests."], "structure": {"cell": {"a": 6.092, "c": 8.739}, "sites": [["Rb", "4d", 0, 0.5, 0.25], ["Au", "2a", 0, 0, 0], ["Au", "2b", 0, 0, 0.5], ["H", "4e", 0, 0, 0.1891], ["H", "8h", 0.309, 0.309, 0]], "relaxed_in": "r²SCAN", "starting_structure": "a calculated one, made by putting other elements into a structure from the Materials Project or the Crystallography Open Database and relaxing it with the learned potential PET-OMat"}, "values": {"electron_mass_mₑ": 0.5, "electron_masses_by_direction_mₑ": {"in the ab plane": 0.34, "along c": 9.8}, "electron_density_of_states_mass_mₑ": 3.1, "effective_density_of_conduction_states_at_300_K_per_cm3": 1.4e+20, "conduction_bottom_at": "near k = (0.49, 0, 0)", "distance_to_the_next_conduction_band_eV": 0.8, "hole_mass_mₑ": 0.45, "hole_masses_by_direction_mₑ": {"in the ab plane": 0.31, "along c": 3.2}, "hole_density_of_states_mass_mₑ": 1.7, "effective_density_of_valence_states_at_300_K_per_cm3": 5.6e+19, "valence_top_at": "near k = (0.43, 0, 0)", "distance_to_the_next_valence_band_eV": 0.96}, "ground_state": {"method": "r²SCAN", "program": "dft", "energy_above_hull_meV_per_atom": 4, "magnetic_order": "none"}, "notes_on_the_results": {"notes": ["The valence band comes within 0.02 eV of its top at a point near k = (0.44, 0, 0) too.", "The remaining notes are on the crystal's structure and ground state.", "The crystal's relaxation began in space group Immm with 10 atoms in the primitive cell, and ended within 0.03 Å of the higher symmetry of space group I4/mmm."]}, "run_times": {"this_property": ["r²SCAN single point with band energies, 2 runs (10 atoms, 72 k-points): 7 s (bands at 2 k-points) and 18 s (bands at 58 k-points) on 4 vCPUs (Intel Xeon).", "r²SCAN single point with band energies, 5 runs (10 atoms, 72 k-points): from 6 s (bands at 258 k-points) to 15 s (bands at 320 k-points) on 16 vCPUs, summing to 48 s.", "BoltzTraP2, band interpolation and Boltzmann transport (10 atoms, 2 bands, 798 irreducible k-points): 23 s on 4 vCPUs (Intel Xeon).", "Together these used 16 vCPU-minutes."]}}